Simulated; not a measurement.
{"formula": "Tl5PuTe4", "space_group": "C2/m", "property": "relaxed structure and formation energy", "method": {"name": "r²SCAN+rVV10", "program": "dft", "known_error": "On compounds of Pa to Cm in our tests, with or without rVV10, it missed over 50 measured formation enthalpies by 0.07 to 0.08 eV per atom and 147 volumes by 2.2% on average."}, "notes": ["A learned potential took the relaxation's first steps, and DFT finished it. No distortion of lower symmetry was looked for, except any that an order of spins or orbitals brings, so the crystal may be unstable against one.", "The values with spin–orbit coupling rest on a further run, with no atom moved and the spins started along c. All the others leave it out. With Pa to Cm we haven't tested the coupling's effect on the formation energy against measurement, and it can differ much between functionals and between programs.", "The hull is built from a list of measured and predicted phases of these elements, in the same method. Most of those were relaxed by a learned potential and then loosely by DFT, which in a few left the potential's cell as it was.", "In our tests the cohesive energies of Th to Cm missed by up to 1 eV per atom.", "Without spin–orbit coupling, which lowers free atoms of Tl, Pb, Bi and Po, the cohesive energy is too high.", "The density takes Pu's mass number as 244.", "A label such as Tl1 counts that element's sites, in the structure's order.", "Our list of phases has no other structure of this formula, so none was compared.", "A partly filled 5f shell has several states in r²SCAN, and a calculation can end in one that is up to 0.1 eV per atom above the lowest, with another gap and another ranking of the magnetic orders.", "The moments on plutonium are the spins alone, without the orbital moment, which opposes the spin and is usually as large or larger. The real moments on plutonium, and their order, may be quite different, or they may vanish. With five 5f electrons plutonium's real moment is about 1 μB at most, and with six it is zero, so a larger spin here doesn't mean a larger real moment.", "Plutonium has no stable isotope, so this crystal is radioactive.", "Its gap is called direct or indirect in the zone of the magnetic cell, which is twice as large as the crystal's primitive cell and folds its bands.", "Its band edges weren't searched for again with spin–orbit coupling, so its gap with that may be too wide. Its two gaps alone don't show whether spin–orbit coupling has inverted the bands.", "With moments on an open 5f shell, the gap in r²SCAN+rVV10 was typically one to two thirds of HSE06's in our tests, both without spin–orbit coupling, which may narrow them.", "With spin–orbit coupling a gap in r²SCAN+rVV10 is usually too narrow, unless the bands are inverted, so it needn't be nearer the real one than the gap without.", "r²SCAN+rVV10 can choose the wrong magnetic order, or give one to a crystal that really has none."], "values": {"formation_energy_eV_per_atom": -0.589, "energy_above_hull_meV_per_atom": 33, "cohesive_energy_eV_per_atom": 3.14, "band_gap_eV": 0.51, "gap_is_direct": false, "least_direct_gap_eV": 0.62, "density_g_per_cm3": 8.49, "volume_Å3_per_atom": 34.74, "magnetic_order": "antiferromagnetic", "kind_of_order_is_decided_in_this_method": true, "net_moment_μB_per_formula_unit": 0.0, "formation_energy_with_spin_orbit_eV_per_atom": -0.529, "band_gap_with_spin_orbit_eV": 0.24, "dimensions_of_bonding": 3, "is_polar": false, "nearest_neighbours_Å": {"Pu–Te": 3.11, "Tl–Te": 3.18, "Tl–Tl": 3.41}, "neighbours": {"Tl1": "4 Tl at 3.44 Å and 4 Te at 3.56 Å [2 more Te at 4.17 Å]", "Tl2": "3 Te (2 at 3.21 and 1 at 3.22 Å) and 2 Tl at 3.41 Å [TlTe₃, with angles of 87 and 94°]", "Tl3": "5 Te at 3.18 to 3.76 Å and 2 Tl at 3.44 Å [distorted TlTe₅ trigonal bipyramid]", "Pu": "6 Te (2 at 3.11 and 4 at 3.18 Å) [PuTe₆ octahedron, angles 85 to 95°]", "Te1": "1 Pu at 3.11 Å and 5 Tl (2 at 3.18, 2 at 3.21 and 1 at 3.29 Å)", "Te2": "2 Pu at 3.18 Å and 5 Tl at 3.22 to 3.76 Å"}, "lowest_mixture_of_other_formulas": [{"formula": "Tl2Te", "space_group": "C2/c", "share_of_atoms": 0.6, "formation_energy_eV_per_atom": -0.342, "structure_is_from": "the Materials Project"}, {"formula": "TlPuTe2", "space_group": "R-3m", "share_of_atoms": 0.4, "formation_energy_eV_per_atom": -1.043, "structure_is_from": "Alexandria"}], "energy_above_that_mixture_meV_per_atom": 33}, "structure": {"cell": {"a": 18.15, "b": 4.688, "c": 8.865, "beta": 112.91}, "sites": [["Tl", "2a", 0, 0, 0], ["Tl", "4i", 0.2687, 0, 0.3796], ["Tl", "4i", 0.3617, 0, 1.0018], ["Pu", "2c", 0, 0, 0.5], ["Te", "4i", 0.1677, 0, 0.786], ["Te", "4i", 0.4432, 0, 0.672]], "relaxed_in": "r²SCAN+rVV10", "before_relaxation": {"source": "a calculated one from the Alexandria database", "space_group": "C2/m", "cell": {"a": 19.551, "b": 4.697, "c": 8.918, "beta": 114.4}, "sites": [["Tl", "2a", 0, 0, 0], ["Tl", "4i", 0.2912, 0, 0.4103], ["Tl", "4i", 0.3532, 0, 0.989], ["Pu", "2c", 0, 0, 0.5], ["Te", "4i", 0.1631, 0, 0.7801], ["Te", "4i", 0.4585, 0, 0.6844]]}}, "notes_on_the_results": {"notes": ["Through its 4 Te, Tl1 shares edges with 6 Tl and 2 Pu, and corners with 4 Tl (Tl–Te–Tl 123°) and 4 Pu. Through its 3 Te, Tl2 shares edges with 1 Tl and 2 Pu, and corners with 10 Tl (Tl–Te–Tl 77 to 180°). Through its 5 Te, Tl3 shares edges with 6 Tl and 2 Pu, and corners with 8 Tl (Tl–Te–Tl 77 to 180°) and 3 Pu. Through its 6 Te, Pu shares edges with 10 Tl and 2 Pu, and corners with 10 Tl.", "The formation energy is relative to hcp Tl, distorted δ-Pu (not its usual form, antiferromagnetic in r²SCAN+rVV10, unlike the real metal) and trigonal Te."]}, "run_times": {"relaxation_and_ground_state": ["The learned potential PET-OMat, first guess at the structure, which DFT may not use (10 atoms): 11 s on 4 vCPUs (AMD EPYC).", "r²SCAN+rVV10 single point (10 atoms, 24 k-points, spin-polarised): 3.0 min on 4 vCPUs (Intel Xeon).", "r²SCAN+rVV10 single point, 19 runs (spin-polarised): from 15 s (10 atoms, 60 k-points, light settings) to 16 min (40 atoms, 18 k-points, light settings) on 16 vCPUs, summing to 50 min.", "r²SCAN+rVV10 relaxation, 7 runs (spin-polarised): from 44 s (10 atoms, 60 k-points, 2 steps) to 7.0 min (10 atoms, 60 k-points, 14 steps) on 16 vCPUs, summing to 31 min.", "r²SCAN+rVV10 single point with band energies, 5 runs (20 atoms, spin-polarised): from 78 s (3×3×3 k-mesh, bands at 14 k-points) to 8.1 min (64 k-points, bands at 155 k-points) on 16 vCPUs, summing to 18 min.", "r²SCAN+rVV10+SOC single point with band energies (20 atoms, 3×3×3 k-mesh, bands at 14 k-points): 8.7 min on 16 vCPUs (AMD EPYC).", "Together these used 29 vCPU-hours."]}}